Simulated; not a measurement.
{"formula": "Sr5P8", "space_group": "C2/m", "property": "orbital make-up of the electronic states", "method": {"name": "r²SCAN+rVV10, with Löwdin's projections of the states", "program": "our DFT code", "known_error": "In our tests on 61 crystals, our DFT code and VASP agreed within 0.05 eV on a centre and 1 point on a share nine times in ten, but another choice of orbitals often changes a share by 10 to 60% of itself, and typically moves a centre by 0.1 eV, or by 0.3 for an early metal's d and 0.7 for a metal's p."}, "notes": ["Our DFT code projects the states on free atoms' orbitals, made orthogonal by Löwdin's method, and our own script averages over energy, so counts and shares are approximate.", "A shell's centre is the mean energy of the middle 80% of its filled states, over all its element's atoms, and its marks are the means around their 10% and 90% points. Its count includes its share of the bonds, so a formally empty shell has one too.", "Energies are from the valence-band top, and states are counted down to −17 eV. A shell may have gaps between its marks, so its centre is a mean and needn't be a level. Weight in a distant band can pull a mark far out, and the centre too.", "The shares of the highest filled and the lowest empty state are means over any states that are degenerate with them. Those within 0.3 eV can differ, since a flatter band nearby can outweigh that state.", "The rest of the states lies in shells that aren't named, such as most elements' outer s, or in no orbital, as between the atoms. Most metals' empty p shells aren't projected on, so their neighbours' counts and shares take in part of that weight.", "The empty d shell of Sr is projected on for the shares, and not for the counts.", "The d shell of Sr is wide enough to take in part of the neighbours' states, so its weight in the filled states can be too high.", "The remaining notes are on the crystal's structure and ground state.", "The gap in r²SCAN+rVV10 is typically 20 to 30% too narrow, by our tests."], "values": {"filled_shells": {"P 3p": {"electrons_per_atom": 4.1, "centre_eV": -2.18, "lower_mark_eV": -7.0, "upper_mark_eV": -0.5}}, "shares_within_0.3_eV_of_the_valence_band_top_percent": {"P 3p": 82, "Sr 4d": 15, "the rest": 3}, "shares_within_0.3_eV_of_the_conduction_band_bottom_percent": {"Sr 4d": 55, "P 3p": 26, "the rest": 20}, "shares_of_the_highest_filled_state_percent": {"P 3p": 88, "Sr 4d": 10, "the rest": 2}, "shares_of_the_lowest_empty_state_percent": {"Sr 4d": 60, "P 3p": 23, "the rest": 17}}, "structure": {"cell": {"a": 7.219, "b": 12.406, "c": 7.826, "beta": 108.19}, "sites": [["Sr", "2a", 0, 0, 0], ["Sr", "4g", 0, 0.3234, 0], ["Sr", "4h", 0, 0.1651, 0.5], ["P", "4i", 0.2891, 0, 0.7391], ["P", "4i", 0.4481, 0, 0.3393], ["P", "8j", 0.2245, 0.3527, 0.7352]], "relaxed_in": "r²SCAN+rVV10", "starting_structure": "a calculated one, made by putting other elements into a structure from the Materials Project or the Crystallography Open Database and relaxing it with the learned potential PET-OMat"}, "ground_state": {"method": "r²SCAN+rVV10", "program": "our DFT code", "energy_above_hull_meV_per_atom": 5, "magnetic_order": "none"}, "run_times": {"this_property": ["Our DFT code, r²SCAN+rVV10 single point with density of states, 2 runs (13 atoms, 4×4×4 k-mesh, 648-point k-mesh for the density of states): 32 to 33 s each on 16 vCPUs (AMD EPYC).", "Of these, the runs added for the analysis of the shells (methods run: r²SCAN+rVV10) used 8.8 vCPU-minutes.", "Of these, the runs added for the analysis of the band edges (methods run: r²SCAN+rVV10) used 8.5 vCPU-minutes.", "A calculation may also rest on runs that weren't added for it."]}}